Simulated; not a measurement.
{"molecule": "Al(vinyl)2", "what": "The cross section and rate for the ionisation of divinylaluminium by electrons, with its polarisability, in the gas", "formula": "C4H6Al", "ligands": {"vinyl": "vinyl"}, "about": "Each species is calculated as one molecule in vacuum, in its lowest form found. Molecules are chosen to fill series, and some have never been made.", "series": ["The ions of M(vinyl)2, in the gas", "The ions of Al(vinyl)X, in the gas", "The ions of AlX2, in the gas", "The ions of AlH₂₋ₙ(vinyl)ₙ, in the gas", "The ions of AlMe₂₋ₙ(vinyl)ₙ, in the gas", "The ions of Al(vinyl)ₙ, in the gas", "The ions of Al(vinyl)₂₋ₙClₙ, in the gas"], "method": {"structure": "The lowest form found of the neutral, a doublet, from starts that the learned potential OrbMol-v2 proposed. It was relaxed in ωB97X-D3(BJ), in PySCF.", "cross_section": "The binary-encounter-Bethe (BEB) model of Kim and Rudd (Phys. Rev. A 50, 3954), a formula with no fitted constant, on the binding and kinetic energies of Hartree–Fock orbitals from PySCF 2.15.1. Those are in def2-TZVP. The level with the largest share (97%) of the orbital that ωB97X-D3(BJ)'s ion lacks is moved to ωB97M-V's vertical ionisation energy, as is any that lies above that, and the others keep Hartree–Fock's energies, which are often too deep. The rates depend strongly on those levels, so they're rougher than the peak. It's the total over all the ions that a collision gives, but leaves out excitation followed by autoionisation. Orbitals of like energies are listed together. Atoms beyond Ne have that basis uncontracted, and SBKJC core potentials, after Huo and Kim (Chem. Phys. Lett. 319, 576). Ionisation from those cores is left out.", "on_G₀W₀'s_levels": "The same sum, on ωB97X-D3(BJ)'s orbitals in that basis, with their binding energies from PySCF's G₀W₀ (density-fitted, by analytic continuation), and with no level moved. Each estimates a band of the photoelectron spectrum, without spin–orbit coupling, though beyond about 20 eV a real band often breaks up into satellites. Levels that DFT puts deeper than 40 eV only keep DFT's energies, and are marked so. A level's make-up is Löwdin's, in the free atoms' orbitals. Each spin has levels of its own, which only roughly stand for the ion's multiplets.", "dipole_and_polarisability": "ωB97M-V without its VV10 term, in PySCF, with all electrons in x2c-TZVPPall and diffuse functions. The polarisability is the electronic part alone, from the dipole in small static fields."}, "checks_against_measurements": ["On 13 measured peak cross sections of main-group molecules (etchants, CO2 and halides of Si, Ga, Ge and Sn), BEB on Hartree–Fock's levels is off by a mean of 1.54 Å² (20.6%), and it misses the limits that were set beforehand (20% in values, 50% in their differences, and 85% of those with the right sign). Its mean signed error is -9.8%, and its largest is 3.71 Å². Its differences between related molecules are 38% off, and 10 of the 11 that are clearly not zero have the right sign. On those 13, BEB on G₀W₀'s levels is off by 22.7%, and misses the limits too. On 7 more (alcohols, oxides of nitrogen and C2H2), which are too few to judge, the two are off by 12.5% and 20.6%, or 16.1% and 19.5% with a rough value for SiMe4.", "The rates, and the cross sections away from the peak, aren't checked.", "On 240 measured photoelectron bands up to 20 eV, of 50 small closed-shell molecules with no metal (matched in order), G₀W₀ is off by a mean of 0.24 eV (1.6%) and at most 1.0 eV, which passes the limit of 3% that was set beforehand. On 58 measured first bands of closed shells, many with heavy atoms, G₀W₀ is off by a mean of 0.15 eV (1.3%) and at most 0.5 eV, which passes the limit of 3% that was set beforehand. Radicals' aren't checked.", "On 16 measured polarisabilities (of hydrides, halides, three metallocenes and OsO4), ωB97M-V is off by a mean of 0.31 Å³ (3.6%), which passes the limit of 6% that was set beforehand, as do its trends. It had no case like this one, so this counts as unchecked."], "vertical_ionisation_energy_eV": {"ωB97M-V": 7.03, "PBE0-D3(BJ)": 7.22, "r²SCAN-D4": 7.25, "B2GP-PLYP-D3(BJ)": 7.15, "CCSD(T)": 7.21}, "Hartree–Fock_orbitals_[binding_eV,kinetic_eV,electrons]": [[7.9, 13.8, 1, "moved to the ionisation energy"], [10.1, 25.3, 2], [10.4, 23.9, 2], [10.7, 30.1, 1], [11.2, 30.7, 1], [12.6, 24.4, 1], [13.2, 23.8, 1], [14.9, 33.4, 2], [15.6, 31.8, 2], [16.9, 25.8, 3], [17.2, 23.6, 1], [20.8, 33.2, 3], [21.1, 32.2, 1], [27.8, 40.3, 4], [305.3, 435.9, 8]], "BEB_cross_section_Å²": {"8 eV": 0.242, "10 eV": 0.722, "12 eV": 1.73, "15 eV": 3.48, "20 eV": 6.35, "30 eV": 10.3, "50 eV": 13.1, "70 eV": 13.3, "100 eV": 12.6, "200 eV": 9.61, "500 eV": 5.47, "1000 eV": 3.28}, "its_peak": {"eV": 64, "Å²": 13.4}, "BEB_rate_coefficient_for_Maxwellian_electrons_m³_per_s": {"kT = 2 eV": {"value": 1e-15, "with_the_methods'_highest_and_lowest_ionisation_energies": [9.1e-16, 1e-15]}, "kT = 3 eV": {"value": 5.5e-15, "with_the_methods'_highest_and_lowest_ionisation_energies": [5.1e-15, 5.5e-15]}, "kT = 5 eV": {"value": 2.6e-14, "with_the_methods'_highest_and_lowest_ionisation_energies": [2.5e-14, 2.6e-14]}, "kT = 10 eV": {"value": 1.1e-13, "with_the_methods'_highest_and_lowest_ionisation_energies": [1.1e-13, 1.1e-13]}}, "on_G₀W₀'s_levels": {"G₀W₀_levels_[binding_eV,kinetic_eV,electrons,make-up]": [[7.6, 14.8, 1, "49% Al 3p, 28% Al 3s"], [10.1, 30.9, 1, "63% C 2p"], [10.2, 27.2, 2, "98% C 2p"], [10.4, 31.4, 1, "64% C 2p"], [10.5, 25.7, 2, "93% C 2p"], [12.0, 24.5, 1, "52% C 2p, 29% H 1s"], [12.4, 24.0, 1, "48% C 2p, 31% H 1s"], [13.8, 34.1, 2, "65% C 2p, 28% H 1s"], [14.3, 32.2, 2, "70% C 2p"], [15.7, 25.9, 3, "68% C 2p, 25% H 1s"], [15.8, 23.7, 1, "68% C 2p, 22% H 1s"], [18.8, 33.8, 4, "33% C 2s, 31% H 1s"], [24.0, 40.9, 4, "65% C 2s"], [279.3, 435.4, 8, "99% C 1s", "DFT's"]], "BEB_cross_section_Å²": {"8 eV": 0.0838, "10 eV": 0.485, "12 eV": 1.51, "15 eV": 3.43, "20 eV": 6.68, "30 eV": 11.0, "50 eV": 14.0, "70 eV": 14.3, "100 eV": 13.5, "200 eV": 10.2, "500 eV": 5.82, "1000 eV": 3.48}, "its_peak": {"eV": 64, "Å²": 14.3}, "BEB_rate_coefficient_for_Maxwellian_electrons_m³_per_s": {"kT = 2 eV": 8.1e-16, "kT = 3 eV": 5e-15, "kT = 5 eV": 2.6e-14, "kT = 10 eV": 1.2e-13}, "agreement": "Its first level, at 7.57 eV, is 8% above ωB97M-V's vertical ionisation energy. Its peak is 7% above that on Hartree–Fock's levels, and its rate at kT = 3 eV is 9% below theirs."}, "in_ωB97M-V": {"dipole_moment_D": 0.2, "mean_polarisability_Å³": 13.6}, "atoms_in_ωB97X-D3(BJ)_Å": "Al 0.000 0.000 0.000; C 0.274 2.761 -0.850; C 0.926 1.635 -0.550; H 0.782 3.675 -1.157; H -0.812 2.823 -0.805; H 2.015 1.668 -0.627; C 0.499 -2.747 0.792; C 1.058 -1.595 0.414; H 1.080 -3.639 1.023; H -0.580 -2.855 0.888; H 2.148 -1.582 0.346", "run_times": ["ωB97X-D3(BJ) relaxations of a neutral species, with its vibrations, and its single points in four functionals and with spin–orbit coupling, and its ions at that structure, its Hartree–Fock orbitals and its dipole in small fields, in PySCF (11 atoms): 579 s on 4 vCPUs (Intel Xeon).", "ωB97X-D3(BJ) single points of a neutral and its cation, with the neutral's Hartree–Fock orbitals and G0W0 levels, in PySCF (11 atoms): 80 s on 4 vCPUs (Intel Xeon)."]}